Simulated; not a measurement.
{"formula": "Y2(CN2)3", "space_group": "R-3c", "property": "point defect", "of": {"defect": "Y vacancy"}, "method": {"name": "r²SCAN supercell at one k-point, searched from several starting structures in PBEsol, corrected for its size, and set against HSE06's band edges", "program": "VASP 6.6.1, with our DFT code for the band edges and the permittivity, and pydefect 0.10.1 for the correction"}, "notes": ["Charges from +3 to −3 were calculated, in a supercell of 66 atoms whose images lie 10.6 Å apart. There, at one mean-value k-point, away from Γ, VASP relaxed 53 defect structures with PBEsol, and then, with r²SCAN, the best at each charge that the defect held. A relaxation stops, often at its first step in the second functional, once it is predicted to gain under 4 meV more in the first or 8 meV in the second, and that gain is counted. One that runs out of steps may have up to 50 meV left. The size correction (after Kumagai and Oba) uses a static permittivity of 6.0 to 12.7 by axis.", "Only the nearest neighbours are listed, so longer bonds may be left out.", "The remaining notes are on the crystal's structure and ground state.", "The gap in r²SCAN is typically 20 to 30% too narrow, by our tests."], "caution": "Some of these results are doubtful; see the notes after them.", "values": {"stable_charges": null, "transition_levels": null, "formation_energy_with_fermi_level_at_valence_band_top_eV": null, "formation_energy_with_fermi_level_in_mid_gap_eV": null}, "structure": {"cell": {"a": 6.451, "c": 29.738}, "sites": [["Y", "12c", 0, 0, 0.1635], ["C", "18e", 0.2926, 0, 0.25], ["N", "36f", 0.0065, 0.4143, 0.9553]], "relaxed_in": "r²SCAN", "starting_structure": "a calculated one from the Materials Project"}, "ground_state": {"method": "r²SCAN", "program": "our DFT code", "energy_above_hull_meV_per_atom": 7, "magnetic_order": "none"}, "notes_on_the_results": {"notes": ["The band edges are HSE06's, by our DFT code, 5.2 eV apart. Aligned by the mean electrostatic potential, HSE06's valence-band top lies 0.50 eV below r²SCAN's, and its conduction-band bottom 0.30 eV above r²SCAN's, whose gap is 4.42 eV with the supercell's settings. Unless it is said below, a deep level stays put while those edges move, so its depth changes by that edge's shift.", "The defect's levels aren't settled, since at a charge of +3 and −2 a run didn't finish or didn't settle.", "The study goes on without counting those runs of the defect, so none of the numbers below is settled. As the Fermi level rises through the gap, the defect's charge goes from +2 to −1, then −2, then −3. (+2/−1) isn't settled: at a charge of 0, its hole might trap itself in so polar a crystal, and no distortion that would trap it was calculated. Whatever that state's energy, the charges +1 and −1 cross 0.91 eV above the valence-band top and 4.32 eV below the conduction-band bottom, so the acceptor level is at least that deep. The charge of +2 may not be stable at all, since the state at a charge of 0 may lie lower. (−1/−2) isn't settled: it comes out 1.51 eV above the valence-band top and 3.71 eV below the conduction-band bottom, but would move towards the trapped hole's level by as much as that one is too deep. The crossing (−1/−3) doesn't depend on that, and lies 2.01 eV above the valence-band top. (−2/−3) lies 2.52 eV above the valence-band top and 2.71 eV below the conduction-band bottom: its hole traps itself on and around one N (one with 1 C and 1 Y neighbours). That comes from the closed shell's own orbital, counted from the band edge, which avoids the self-interaction that spreads such a carrier. This level moves with that edge, so HSE06's shift is no part of its depth.", "At a charge of −3, its 6 nearest N (at first 2.34 to 2.39 Å away) move by 0.2 to 0.6 Å outwards. At a charge of −1, one N atom nearby moves 2.5 Å, into the empty site, and then has 1 N at 1.11 Å, while one other N atom moves 1.5 Å towards the site. At a charge of +2, with one unpaired electron and 66% of the atoms' spin on three N, one N atom nearby moves 2.5 Å, into the empty site, and then has 1 N at 1.11 Å, while 3 other N atoms move 1.3 to 2.1 Å, and 4 atoms have between them formed 2 N–N bonds of 1.11 to 1.36 Å. At a charge of −2 the defect has the trapped hole. 45% of its orbital is on one N, with 39% on another N nearby. The first N's bond to C, of 1.20 Å, lengthens by 0.01 Å, and its bond to Y, of 2.24 Å, lengthens by 0.15 Å.", "Formation energy, not settled: 6.01 eV with the Fermi level in mid-gap (6.96 eV at the valence-band top and −1.82 eV at the conduction-band bottom), with a chemical potential, counted from the element at 0 K, of −3.33 eV for Y, in equilibrium with elemental C and solid YN from the Materials Project. By these energies the crystal can't form from N₂ at 1000 K and 1 bar (−1.03 eV for N), so the growth that needs the least of that gas is taken, whether or not it is the best. Where the energy is below zero, the defect would form until it had moved the Fermi level.", "At a charge of −2 the defect can capture an electron from the conduction-band bottom, which frees 2.71 eV. Its luminescence isn't settled, since its levels aren't, so these numbers are only for information. The atoms then move, by 2.6 amu^½ Å in mass-weighted distance, and give 0.89 eV to phonons, so the emission peaks at 1.81 eV. Of that relaxation, 0.36 eV is the correction for the cell's size, mostly for the ions' polarisation beyond it. The motion and its forces are only those within the cell. By the forces that set off that motion, the phonons' mean energy is 67 meV, and so the Huang–Rhys factor is 13. That makes the band 0.58 eV wide at half its height in the cold, and 0.62 eV at 300 K. The two states' parabolas cross 0.92 eV up, which is the classical barrier to capture without light. Any error in HSE06's gap passes into these energies.", "At a charge of +3 and −2 at least one starting structure didn't settle, or rearranged the whole cell, and is left out. At a charge of −1 or above, the vacancy's holes can bond the anions around it in many ways. So further starting structures brought those anions together, or moved one towards the empty site. The most promising new structures, if any, were also relaxed in r²SCAN, and count where it finds them clearly lower. A still lower one isn't ruled out.", "These further numbers aren't settled. A state at a charge of 0 isn't counted, since this method can't put a further, loosely held hole on the same footing as the trapped first one. If it is counted, then by r²SCAN's own states, at +3, +2, +1, 0, −1, −2 and −3, without the trapped one, (+2/0) lies 0.82 eV above the valence-band top, and (0/−1) lies 1.23 eV above the valence-band top.", "The remaining notes are on the crystal's structure and ground state.", "The crystal lies 7 meV per atom above another structure of this formula, one built by analogy with a form of Tm₂C₃N₆, in space group C2/m."], "on_the_method": {"known_error": "This sort of defect wasn't checked systematically, but donors' levels deeper than 0.1 eV were 0.4 eV from measured ones on average, and anion vacancies' 0.6 eV; formation energies were 0.5 eV off for Schottky and Frenkel pairs, nearly all in halides, and a like calculation of neutral oxygen vacancies was 0.8 eV off."}}, "run_times": {"this_property": ["Our DFT code, r²SCAN single point (22 atoms, 36 k-points): 7 s on 4 vCPUs (AMD EPYC).", "Our DFT code, HSE06 single point with band energies (22 atoms, 25 k-points, bands at 4 k-points): 77 s on 16 vCPUs (AMD EPYC).", "Our DFT code, r²SCAN single point with band energies (22 atoms, 64 k-points, bands at 4 k-points): 10 s on 4 vCPUs (AMD EPYC).", "Our DFT code, r²SCAN DFPT Γ-point phonons, permittivity and Born charges with their ground state (22 atoms, 36 k-points, further k-points of its own for the field's response): 47 s on 16 vCPUs (Intel Xeon).", "pydefect, finite-size charge corrections, 73 runs: 2 to 6 s each on 4 vCPUs, summing to 3.0 min.", "Its runs, timed or not, include those on the perfect crystal, and any on an element, but not those behind its hull of competing phases."]}}